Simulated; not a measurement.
{"formula": "Ba8IrPt2Au", "space_group": "Cmmm", "property": "electric field gradients and quadrupole couplings", "method": {"name": "r²SCAN", "program": "dft", "known_error": "These runs use's own PAW data, which differ from the ground state's."}, "notes": ["The gradients are for atoms at rest. Vzz is the tensor's principal value of largest size. A coupling is the size of eQVzz/h, for the isotope's tabulated quadrupole moment Q (Stone, IAEA, INDC(NDS)-0833, 2021). A site's number counts its element's sites in the structure's order.", "Spin–orbit coupling is left out, which can move the gradients at and beside Ir, Pt and Au. In our tests it moved some heavy elements' by next to nothing, and Bi's in Bi₂Se₃ by over half.", "At Ba1, Ba2, Ba3, Ir and Pt, a coarser mesh of k-points may change the gradient by up to a quarter, or by 0.04 × 10²¹ V/m² where it is small.", "We haven't compared a gradient at Pt with measurement, so the known error doesn't cover it."], "caution": "Some of these results are doubtful; see the notes after them.", "structure": {"cell": {"a": 10.637, "b": 10.68, "c": 9.334}, "sites": [["Ba", "4i", 0, 0.2918, 0], ["Ba", "4j", 0, 0.3097, 0.5], ["Ba", "8o", 0.2011, 0, 0.2348], ["Ir", "2a", 0, 0, 0], ["Pt", "4l", 0, 0.5, 0.2466], ["Au", "2d", 0, 0, 0.5]], "relaxed_in": "r²SCAN", "starting_structure": "a calculated one from the Alexandria database"}, "values": {"sites": {"Ba1": {"Vzz_1e21_V_per_m2": 5.78, "asymmetry": 0.8, "isotope": "137Ba", "quadrupole_coupling_size_MHz": 33.0, "highest_NQR_line_MHz": 18.2}, "Ba2": {"Vzz_1e21_V_per_m2": 4.89, "asymmetry": 0.16, "isotope": "137Ba", "quadrupole_coupling_size_MHz": 27.9, "highest_NQR_line_MHz": 14.0}, "Ba3": {"Vzz_1e21_V_per_m2": -5.39, "asymmetry": 0.76, "isotope": "137Ba", "quadrupole_coupling_size_MHz": 30.8, "highest_NQR_line_MHz": 16.8}, "Ir": {"Vzz_1e21_V_per_m2": 1.58, "asymmetry": 0.53, "isotope": "191Ir", "quadrupole_coupling_size_MHz": 31.1, "highest_NQR_line_MHz": 16.3}, "Pt": {"Vzz_1e21_V_per_m2": 5.77, "asymmetry": 0.76}, "Au": {"Vzz_1e21_V_per_m2": 11.6, "asymmetry": 0.48, "Vzz_axis": "along c", "isotope": "197Au", "quadrupole_coupling_size_MHz": 153, "highest_NQR_line_MHz": 79.5}}}, "ground_state": {"method": "r²SCAN", "program": "dft", "energy_above_hull_meV_per_atom": null, "magnetic_order": "none"}, "notes_on_the_results": {"notes": ["By Löwdin's projections in the DFT code, Au's d orbitals hold 9.71 electrons, and dxy + dx²−y² − (dxz + dyz)/2 − dz² is 0.00, with z along the axis of Vzz. These counts move charge from anions to cations, so they compare only between sites with like neighbours, and to about 0.03 electron. A positive imbalance makes Vzz more positive, but uneven p orbitals, which aren't counted, often outweigh it.", "The gradient at Pt is what is left of large parts that cancel.", "The gradient at Au is less sure than the known error says. Those of linear gold(I) were 11 to 38% too small, and those of square-planar gold(III) up to 1.9 mm/s off, most of all where the measured one is near zero.", "The gradient at Ir is less sure than the known error says.", "Where the asymmetry is near 1, Vzz's sign and axis say little.", "The remaining notes are on the crystal's structure and ground state.", "The crystal's relaxation began in space group P2/m with 12 atoms in the primitive cell, and ended within 0.03 Å of the higher symmetry of space group Cmmm.", "We don't give the energy above the hull, which is in doubt."]}, "run_times": {"this_property": ["r²SCAN single point with electric field gradients (12 atoms, 360 k-points): 3.7 min on 4 vCPUs (Intel Xeon).", "r²SCAN single point with electric field gradients on a coarser k-mesh as a check (12 atoms, 200 k-points): 74 s on 4 vCPUs (Intel Xeon).", "r²SCAN single point (12 atoms, 200 k-points): 30 s on 16 vCPUs (AMD EPYC).", "Together these used 28 vCPU-minutes."]}}